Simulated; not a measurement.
{"formula": "MgCdS2", "space_group": "R3m", "property": "Seebeck coefficient against doping and temperature", "of": {"carriers": "electrons"}, "method": {"name": "Boltzmann equation at a constant relaxation time, on r²SCAN's bands with spin–orbit coupling", "program": "The DFT code and BoltzTraP2 26.3.1", "known_error": "In our only tests with gaps over 1 eV in r²SCAN, on three oxides and TiCoSb, whose gaps reach 2.2 eV, it fell short of all 14 measured coefficients, typically by a third."}, "notes": ["BoltzTraP2 interpolated the bands from 176 k-points that symmetry leaves distinct, and misses further points near the edges by about 1 meV.", "Each mass is that of one parabolic band with as many electrons and the same conductivity or Seebeck coefficient.", "The values without an axis are for grains of all orientations side by side.", "While one sign of carrier conducts, the coefficient depends on how the relaxation time changes with energy, and not on its length. The second set of values has scattering in proportion to the density of states, which in doped crystals missed measurements by more, nearly always falling short, and sometimes had the wrong sign.", "The highest power factor is sought among the dopings of 10¹⁷ to 10²¹ per cm³ that give the coefficient the carriers' own sign, and leave the Fermi level within 0.5 eV of the gap.", "Doping only moves the Fermi level in the static crystal's bands, which is crude at 10²¹ per cm³. Phonon drag and polarons are left out, and whether the crystal can be so doped or so heated isn't calculated.", "The remaining notes are on the crystal's structure and ground state.", "The gap in r²SCAN is typically 20 to 30% too narrow, by our tests."], "caution": "Some of these results are doubtful; see the notes after them.", "structure": {"cell": {"a": 4.082, "c": 19.971}, "sites": [["Mg", "3a", 0, 0, 0], ["Cd", "3a", 0, 0, 0.4981], ["S", "3a", 0, 0, 0.3707], ["S", "3a", 0, 0, 0.8775]], "relaxed_in": "r²SCAN", "starting_structure": "a calculated one from the Alexandria database"}, "values": {"net_doping_per_cm3": [1e+18, 1e+19, 1e+20, 1e+21], "seebeck_coefficient_microvolt_per_K": {"300 K": [-301, -127, -34, null], "600 K": [-392, -203, -66, null], "900 K": [-447, -254, -97, null]}, "seebeck_coefficient_with_scattering_by_density_of_states_microvolt_per_K": {"300 K": [-252, -89, -15, null], "600 K": [-339, -155, -33, null], "900 K": [-391, -200, -52, null]}, "seebeck_coefficient_by_axis_microvolt_per_K": {"a": {"300 K": [-301, -127, -34, null], "600 K": [-392, -203, -66, null], "900 K": [-447, -254, -97, null]}, "c": {"300 K": [-301, -127, -34, null], "600 K": [-392, -203, -66, null], "900 K": [-447, -254, -97, null]}}, "conductivity_over_relaxation_time_1e18_per_ohm_m_s": {"300 K": [0.12, 1.2, 9.9, null], "600 K": [0.12, 1.1, 9.7, null], "900 K": [0.11, 1.1, 9.5, null]}, "conductivity_over_relaxation_time_by_axis_1e18_per_ohm_m_s": {"a": {"300 K": [0.13, 1.2, 10, null], "600 K": [0.12, 1.2, 10, null], "900 K": [0.11, 1.1, 9.8, null]}, "c": {"300 K": [0.11, 1.1, 9.3, null], "600 K": [0.11, 1.1, 9.2, null], "900 K": [0.1, 1.0, 8.9, null]}}, "fermi_level_above_the_conduction_band_bottom_eV": {"300 K": [-0.02, 0.07, 0.31, null], "600 K": [-0.1, 0.03, 0.3, null], "900 K": [-0.21, -0.02, 0.29, null]}, "conductivity_mass_in_electron_masses": {"300 K": [0.23, 0.24, 0.28, null], "600 K": [0.24, 0.25, 0.29, null], "900 K": [0.26, 0.26, 0.3, null]}, "seebeck_mass_in_electron_masses": {"300 K": [0.22, 0.22, 0.24, null], "600 K": [0.23, 0.23, 0.24, null], "900 K": [0.23, 0.23, 0.25, null]}, "highest_power_factor_over_relaxation_time_1e10_W_per_m_K2_s": {"300 K": 1.9, "600 K": 5.2, "900 K": 9.4}, "doping_at_that_power_factor_per_cm3": {"300 K": 9e+18, "600 K": 3e+19, "900 K": 5e+19}, "seebeck_coefficient_at_that_power_factor_microvolt_per_K": {"300 K": -134, "600 K": -135, "900 K": -136}, "gap_of_these_bands_eV": 2.41}, "ground_state": {"method": "r²SCAN", "program": "dft", "energy_above_hull_meV_per_atom": 20, "magnetic_order": "none"}, "notes_on_the_results": {"notes": ["The bands have a gap of 2.41 eV, against a gap of 2.42 eV without spin–orbit coupling.", "Within 0.3 eV of their bottom, the conduction bands have minima at Γ (one valley).", "A null Seebeck coefficient at one doping is where the Fermi level would lie over 0.5 eV beyond the gap, which wasn't calculated."]}, "run_times": {"this_property": ["r²SCAN+SOC single point with band energies, 3 runs (4 atoms, 108 k-points): from 16 s (bands at 58 k-points) to 20 s (bands at 84 k-points) on 4 vCPUs (AMD EPYC), summing to 53 s.", "BoltzTraP2, band interpolation and Boltzmann transport (4 atoms, 12 bands, 176 irreducible k-points): 7 s on 4 vCPUs (AMD EPYC).", "BoltzTraP2, band interpolation and search for valleys (4 atoms, 12 bands, 176 irreducible k-points): 4 s on 4 vCPUs (AMD EPYC).", "Together these used 4.3 vCPU-minutes."]}}